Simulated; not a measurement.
{"formula": "Sr3CaHf4O12", "space_group": "Pm", "property": "second-order optical susceptibility", "method": {"name": "r²SCAN perturbation theory to third order, for the electrons at low frequency with the ions held", "program": "The DFT code, with our own scripts for the figures over directions", "known_error": "In our tests on 17 crystals with gaps over 1.5 eV in r²SCAN, a main entry was typically 15% from the one measured with infrared light and at worst 3 times it, in NaNO₂, and small entries were far rougher."}, "notes": ["The response has local fields but no excitons, and keeps r²SCAN's own gap, which is about 4.8 eV on its k-mesh, though a mesh can miss the band edges.", "d is half of χ⁽²⁾, in Voigt's notation with x, y and z along a, b and c. Symmetry, and Kleinman's at low frequency, gives the entries that aren't listed, and all change sign in the inverted crystal.", "A powder's d is Kurtz and Perry's root mean square over orientations, which ignores phase matching. The largest d is a size, without its sign.", "Miller's ratio is the powder's d over the cube of the mean linear susceptibility.", "The values leave out spin–orbit coupling.", "The remaining notes are on the crystal's structure and ground state.", "The gap in r²SCAN is typically 20 to 30% too narrow, by our tests."], "values": {"powder_d_pm_per_V": 0.27, "largest_d_with_pump_and_harmonic_polarised_alike_pm_per_V": 0.5, "light_polarised_for_that_d": "along a", "d_pm_per_V": {"d11": 0.5, "d12": -0.23, "d13": -0.18, "d32": 0.16, "d33": -0.02, "d31": 0.02}, "refractive_indices_for_light_polarised": {"along b": 2.016, "at θ = 28° from z and φ = 0° from x": 2.019, "at θ = 62° from z and φ = 180° from x": 2.027}, "miller_ratio_pm_per_V": 0.009}, "structure": {"cell": {"a": 5.718, "b": 8.121, "c": 5.782, "beta": 90.16}, "sites": [["Sr", "1a", 0, 0, 0], ["Sr", "1a", 0.4846, 0, 0.507], ["Sr", "1b", 0.4981, 0.5, 0.4436], ["Ca", "1b", 0.9856, 0.5, 0.9306], ["Hf", "2c", 0.4928, 0.2525, 0.9738], ["Hf", "2c", 0.9938, 0.2519, 0.4712], ["O", "1a", 0.5635, 0, 0.9655], ["O", "1a", 0.9202, 0, 0.4485], ["O", "1b", 0.0655, 0.5, 0.5124], ["O", "1b", 0.3994, 0.5, 0.9856], ["O", "2c", 0.2092, 0.2093, 0.757], ["O", "2c", 0.2846, 0.2158, 0.2631], ["O", "2c", 0.7085, 0.2872, 0.6882], ["O", "2c", 0.7877, 0.3009, 0.1794]], "relaxed_in": "r²SCAN", "starting_structure": "a calculated one from the Materials Project"}, "ground_state": {"method": "r²SCAN", "program": "dft", "energy_above_hull_meV_per_atom": 8, "magnetic_order": "none"}, "run_times": {"this_property": ["r²SCAN DFPT Raman tensors and χ⁽²⁾ with their ground state (20 atoms, 18 k-points, 100-point k-mesh for the density and further k-points of its own for the field's response): 6.2 min on 16 vCPUs (AMD EPYC)."]}}